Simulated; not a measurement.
{"formula": "Na2Mg(CO3)2", "space_group": "R-3", "property": "relaxed structure and ground state", "method": {"name": "vdW-DF3-opt2", "program": "VASP 6.6.1", "in_general": "The crystal is relaxed with density functional theory in VASP, a plane-wave PAW code, using vdW-DF3-opt2, a nonlocal van der Waals functional, with spin. DFT starts from a learned potential's guess (PET-MAD or PET-OMat) where that lies near the starting structure, and from the starting structure too where the guess goes far. A few collinear magnetic orders are tried wherever a moment survives, and the relaxation keeps the starting symmetry unless such an order lowers it. All this is at 0 K, for perfectly ordered crystals, without zero-point energy, spin–orbit coupling or a Hubbard U. VASP gives the energies, forces and stresses, and our own optimiser moves the atoms and the cell, with the stress corrected for the finite cutoff."}, "structure": {"cell": {"a": 4.943, "c": 16.263}, "sites": [["Na", "6c", 0, 0, 0.1976], ["Mg", "3a", 0, 0, 0], ["C", "6c", 0, 0, 0.4096], ["O", "18f", 0.0432, 0.4477, 0.2557]], "relaxed_in": "vdW-DF3-opt2", "starting_structure": "a measured one from the Crystallography Open Database", "before_relaxation": {"space_group": "R-3", "cell": {"a": 4.942, "c": 16.406}, "sites": [["Na", "6c", 0, 0, 0.196], ["Mg", "3a", 0, 0, 0], ["C", "6c", 0, 0, 0.41], ["O", "18f", 0.0403, 0.4657, 0.2567]]}}, "values": {"volume_Å3_per_atom": 10.43, "density_g_per_cm3": 2.75, "formation_energy_eV_per_atom": -2.023, "band_gap_eV": 4.48, "least_direct_gap_eV": 4.64, "magnetic_order": "none"}, "measured": ["Measured at an unlisted temperature: a = 4.942 Å and c = 16.406 Å (American Mineralogist 58, 211, 1973; COD 9000298). The relaxed volume is 0.8% smaller. In the measured cell, the relaxed fractional coordinates put every atom within 0.10 Å of its measured place."], "notes_on_the_results": {"notes": ["Relaxed Na₂Mg(CO₃)₂: space group R-3, 11 atoms in the primitive cell, 10.43 Å³ per atom, 2.75 g/cm³", "Neighbours: Na has 6 O (3 at 2.32 and 3 at 2.56 Å) [3 more O at 3.00 Å]. Mg has 6 O at 2.08 Å [MgO₆ octahedron, angles 87 to 93°]. C has 3 O at 1.29 Å. O has 1 C at 1.29 Å, 1 Mg at 2.08 Å and 2 Na at 2.32 and 2.56 Å. The shortest Na–Na distance is 3.03 Å and Na–Mg 3.21 Å.", "Formation energy: −2.023 eV per atom, from bcc Na (space group Im-3m), hcp Mg (space group P6_3/mmc), graphite (space group P6_3/mmc) and O₂ molecules.", "Magnetism: no moments survive from a start with parallel spins.", "Band gap (vdW-DF3-opt2): 4.48 eV, indirect, from the zone-boundary point k = (0.5, 0, 0.5) to Γ. The least direct gap is 4.64 eV, at Γ. Here k is in the reciprocal axes of the conventional cell."]}, "run_times": {"this_calculation": ["VASP, vdW-DF3-opt2 single point, 2 runs (11 atoms): 26 s (50 k-points, spin-polarised, light settings) and 32 s (196 k-points) on 16 vCPUs (AMD EPYC).", "The learned potential PET-OMat, finite-difference Hessian to precondition DFT's relaxation (11 atoms): 8 s on 4 vCPUs (Intel Xeon).", "VASP, vdW-DF3-opt2 relaxation (11 atoms, 50 k-points, 4 steps): 72 s on 16 vCPUs (AMD EPYC).", "VASP, vdW-DF3-opt2 single point with band energies (11 atoms, 81 k-points, bands at 170 k-points): 80 s on 16 vCPUs (AMD EPYC).", "Together these used 57 vCPU-minutes."]}}